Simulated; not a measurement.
{"formula": "Ni6As", "space_group": "P4/mmm", "property": "Bader charges", "method": {"name": "r²SCAN, with Bader's analysis of the density", "program": "our DFT code", "known_error": "In our tests on over 100 crystals, our DFT code's and VASP's mean charges of an element differed by 0.01 e in the median, and by about 0.3 e at most, in perchlorates, where our DFT code's match a calculation with all the electrons."}, "notes": ["Sites are numbered by element in the order of the structure's list, and are given only where an element's atoms differ by 0.05 e or more.", "A Bader charge is not an oxidation state: in a salt it's usually smaller, and in an alloy it also counts how the atoms share the space.", "Our own script averages the atoms' charges, and gives any maximum of the density on a bond between two like atoms of a non-metal or metalloid to those atoms.", "Electrons between the atoms, as in an electride, count as an atom's unless the density has a maximum there.", "The remaining notes are on the crystal's structure and ground state.", "r²SCAN can give a metal moments that are too large, or that the real one lacks, and can choose the wrong order."], "structure": {"cell": {"a": 3.535, "c": 6.549}, "sites": [["Ni", "1a", 0, 0, 0], ["Ni", "1c", 0.5, 0.5, 0], ["Ni", "4i", 0, 0.5, 0.2624], ["As", "1b", 0, 0, 0.5]], "relaxed_in": "r²SCAN", "starting_structure": "a calculated one from the Alexandria database"}, "values": {"mean_charges_e": {"Ni": 0.04, "As": -0.21}, "charges_of_unlike_sites_e": {"Ni1": 0.0, "Ni2": 0.06, "Ni3": 0.04}, "mean_basin_volumes_Å3": {"Ni": 11.1, "As": 15.5}}, "ground_state": {"method": "r²SCAN", "program": "our DFT code", "energy_above_hull_meV_per_atom": 80, "magnetic_order": "antiferromagnetic"}, "run_times": {"this_property": ["Our DFT code, r²SCAN single point with Bader charges (14 atoms, 588 k-points, spin-polarised): 38 s on 16 vCPUs (AMD EPYC)."]}}